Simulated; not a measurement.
{"formula": "Sc4Pd15Bi", "space_group": "P4/mmm", "property": "plasma frequency and Fermi velocity", "method": {"name": "r²SCAN", "program": "The DFT code and BoltzTraP2 26.3.1", "known_error": "In our tests on 28 metals, its plasma frequencies missed the measured ones by 13% in the median and were mostly too high, most of all in the magnets Fe and FeSn, at 1.7 and 2.6 times the measured."}, "notes": ["BoltzTraP2 interpolated the bands from 455 irreducible k-points. The sums over the Fermi surface are at 300 K, without spin–orbit coupling. The plasma frequency is Drude's, unscreened. All electrons are taken to have one mean free path λ, which isn't calculated. Correlations that make electrons heavier are left out."], "values": {"plasma_frequency_eV": 3.24, "rms_fermi_velocity_1e5_m_per_s": 3.6, "resistivity_times_mean_free_path_1e-16_ohm_m2": 20.5, "lowest_plasma_frequency_eV": 2.62, "highest_plasma_frequency_eV": 3.5, "resistivity_times_mean_free_path_along_best_axis_1e-16_ohm_m2": 18.1, "resistivity_times_mean_free_path_along_worst_axis_1e-16_ohm_m2": 27.9}, "structure": {"cell": {"a": 3.998, "c": 19.99}, "sites": [["Sc", "2g", 0, 0, 0.2057], ["Sc", "2g", 0, 0, 0.4016], ["Pd", "1c", 0.5, 0.5, 0], ["Pd", "2e", 0, 0.5, 0.5], ["Pd", "2h", 0.5, 0.5, 0.2025], ["Pd", "2h", 0.5, 0.5, 0.4012], ["Pd", "4i", 0, 0.5, 0.1052], ["Pd", "4i", 0, 0.5, 0.3023], ["Bi", "1a", 0, 0, 0]], "relaxed_in": "r²SCAN", "starting_structure": "a calculated one from the Alexandria database"}, "ground_state": {"method": "r²SCAN", "program": "dft", "energy_above_hull_meV_per_atom": 1, "magnetic_order": "none"}, "notes_on_the_results": {"notes": ["The plasma frequency is 3.50 eV in the ab plane and 2.62 along c, with a root mean square of 3.24. On their own k-mesh, these sums have 0.49 states per eV and atom at the Fermi level.", "The resistivity times λ is 18.1 × 10⁻¹⁶ Ω m² in the ab plane and 27.9 along c, with a harmonic mean of 20.5."]}, "run_times": {"this_property": ["r²SCAN single point with band energies, 7 runs (20 atoms, 144 k-points): from 15 s (bands at 84 k-points) to 90 s (bands at 320 k-points) on 16 vCPUs, summing to 6.3 min.", "BoltzTraP2, band interpolation and Boltzmann transport, 4 runs (20 atoms): from 4 s (13 bands, 40 irreducible k-points) to 8 s (13 bands, 455 irreducible k-points) on 4 vCPUs (AMD EPYC), summing to 21 s.", "Together these used 1.7 vCPU-hours."]}}